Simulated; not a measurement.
{"property": "XPS core-level shifts at a defect", "host": "germanium", "formula": "Ge", "space_group": "Fd-3m", "defect": "N on a site of Ge next to an interstitial H", "symbol": "N_Ge–H_i(0)", "charge": 0, "series": ["Core-level shifts of N in germanium", "Core-level shifts of the host's atoms around a guest on a site of Ge next to an interstitial H in germanium"], "method": "Every value is calculated by DFT, and not measured, in the plane-wave PAW program VASP 6.6.1. The cell has 216 sites, on the measured lattice (at 298 K, doi:10.1107/S0021889875010965), with one mean-value k-point, a cutoff of 410 eV, a finer grid for the density than usual and the PAW files Ge_GW, H and N. The Ge that gets a hole has Ge_d_GW instead, whose d shell is in the valence, both with the hole and without, but not in the relaxation or the table of atoms. The start is the lowest state of this charge in an earlier search of many sites, shapes and spins, in r²SCAN and HSE06. Its relaxation is in the meta-GGA r²SCAN, as a closed shell. That state's bonds, charges and core levels are used to choose at most three atoms, within 5.5 Å of the defect. On that structure, r²SCAN, the screened hybrid HSE06 and the GGA PBEsol give each one's binding energy as the difference of two total energies (ΔSCF), without and with a whole core hole. Its electron leaves the cell, the valence electrons relax, and the atoms and the other core electrons are held. The hole has no spin, and there is no spin–orbit coupling. Such an energy holds a constant of the PAW file, so only its shift is given, from a reference in the same supercell. Our own code aligns each cell with the perfect one by its far atoms' core levels, and takes out the potential of a charged defect's images, as Kumagai and Oba's point charges (Phys. Rev. B 89, 195205) in the crystal's calculated static permittivity. Bader charges are from critic2, with the smooth valence density summed in the whole density's basins, so they can differ from all-electron ones. The warm-ups start from neutral atoms' density, which in a charged cell draws a harmless warning from VASP's mixer (BRMIX).", "definitions": "A positive shift is to a higher binding energy. It's that between two peaks of one sample, with one Fermi level, in the limit of few defects. A defect that moves the Fermi level also moves all the peaks together, which isn't counted. A charged defect's own potential is counted, with no screening by free carriers or by a nearby defect of the other sign. The initial-state part is from the Kohn–Sham core level in the ground state, and the screening part is the rest, which is negative where the electrons screen the hole better than at the reference. The final state is the one that an SCF with a closed shell reached, and there are no satellites, widths or intensities. Few atoms lie beside a dilute defect, so a shift doesn't show that its peak could be seen. A small v is a vacancy.", "lab_check": "This method missed its lab check, whose mark was a mean miss of 25%. On 36 shifts of a host's atom with one or two known bonds changed, r²SCAN's mean miss was 0.63 eV, or 56% of the measured shifts' mean size (59% in HSE06 and 52% in PBEsol). Of the 34 that were measured at 0.3 eV or more, it gave 33 the right sign and 1 almost no shift, but it gave the smaller shift of Si–H in silicon the wrong sign. All are lines of O, C, Si, Ge or As, so no metal's line was checked, and none was measured at a lone defect in a bulk crystal. They are of the same bond at a surface, at an interface or in a film, where its strain, screening and charge differ. Our shift was too large in 13 of the 14 where our defect was charged (mostly O–H), and too small in 15 of the 22 where it was neutral. On 6 shifts between two forms of a guest, mostly in heavily doped or implanted samples, r²SCAN's mean miss was 2.55 eV (89%), with every sign right. Most of that miss is from two shifts in SiO₂ between forms of opposite charge, which it made about 2.5 times too large.", "known_error": "In our tests in r²SCAN, a cell about twice as large moved 35 shifts at 16 charged defects by a mean 0.02 eV (1.5% of their mean size) and at most 0.08, and 12 shifts at 6 neutral ones by a mean 0.04 eV (6%) and at most 0.15, at a deep defect in silicon. A cutoff of 600 eV with harder PAW files for the light elements moved 20 shifts by a mean 0.01 eV (0.7%). Like atoms' core levels in the perfect cells differ by up to 0.04 eV, and mostly by under 0.01, so a shift of under 0.1 eV means little. Searching 61 defects again, with three times the random moves, found a lower state at 7 of their 183 stable charges (4%).", "notes": ["H has no core level.", "With one k-point, atoms that should be alike beside a deep defect in silicon can differ in their places and shifts, and the most shifted of them is the one given. This host's narrow gap probably gives it the same error."], "lines": [{"line": "N 1s", "atom": "N1", "which": "the defect's own N", "neighbours_in_r²SCAN": "1 H at 1.06 Å and 3 Ge at 2.08 Å", "Bader_charge_in_r²SCAN_e": -1.33, "against": "the line of N_Ge(-1) in the same crystal", "note": "With the hole the far atoms feel only part of the charge that they do of a hole in the perfect crystal (62% in PBEsol). So some charge may have fallen towards that hole, or another final state may lie close by, and this shift is less sure.", "shift_eV": {"r²SCAN": 1.25, "HSE06": 1.29, "PBEsol": 1.12}, "agreement_between_methods": "The three methods agree on the sign. They span 0.17 eV, or 14% of their mean size.", "parts_in_r²SCAN_eV": {"initial_state": 1.14, "screening": 0.11}, "alignment_and_images_included_in_r²SCAN_eV": 0.15, "reference_sites_in_r²SCAN": [{"neighbours": "3 Ge at 1.94 to 1.95 Å", "Bader_charge_e": -1.38}]}, {"line": "Ge 2p", "atom": "Ge5", "which": "the Ge whose bonds the defect changes most, or one of several such, which is on or near a site of its own, 2.1 Å from the nearest part of the defect", "neighbours_in_r²SCAN": "1 N at 2.08 Å and 3 Ge at 2.43 to 2.51 Å", "Bader_charge_in_r²SCAN_e": 0.38, "against": "the line of Ge in the perfect crystal", "shift_eV": {"r²SCAN": 0.56, "HSE06": 0.64, "PBEsol": 0.47}, "agreement_between_methods": "The three methods agree on the sign. They span 0.17 eV, or 31% of their mean size.", "parts_in_r²SCAN_eV": {"initial_state": 0.51, "screening": 0.05}, "alignment_and_images_included_in_r²SCAN_eV": -0.02, "reference_sites_in_r²SCAN": [{"neighbours": "4 Ge at 2.45 Å", "Bader_charge_e": 0.0}]}, {"line": "Ge 2p", "atom": "Ge3", "which": "of the Ge at and around the defect, the one with the largest initial-state shift, which is on or near a site of its own, 2.0 Å from the nearest part of the defect", "neighbours_in_r²SCAN": "3 Ge at 2.42 to 2.43 Å and 1 N at 3.10 Å", "Bader_charge_in_r²SCAN_e": -0.12, "against": "the line of Ge in the perfect crystal", "shift_eV": {"r²SCAN": -0.87, "HSE06": -0.92, "PBEsol": -0.75}, "agreement_between_methods": "The three methods agree on the sign. They span 0.17 eV, or 20% of their mean size.", "parts_in_r²SCAN_eV": {"initial_state": -0.76, "screening": -0.11}, "alignment_and_images_included_in_r²SCAN_eV": -0.02, "reference_sites_in_r²SCAN": [{"neighbours": "4 Ge at 2.45 Å", "Bader_charge_e": 0.0}]}], "structure_in_r²SCAN": {"shape": "One N lies 0.66 Å from a 4-fold site of Ge, with 1 H at 1.06 Å and 3 Ge at 2.08 Å. One H lies between the sites, with 1 N at 1.06 Å and 1 Ge at 2.04 Å. Those two atoms are 1.06 Å apart.", "largest_force_eV_per_Å": 0.02, "triplet_above_the_closed_shell_at_this_structure_and_k_point_eV": 0.67, "references": {"N_Ge(-1)": "One N lies 0.86 Å from a 4-fold site of Ge, with 3 Ge at 1.94 to 1.95 Å."}, "primitive_cell_Å": ["0.0000 2.8289 -2.8289", "-2.8285 -2.8288 0.0000", "0.0000 2.8289 2.8289"], "supercell_matrix": [[3, 6, 3], [3, 0, 3], [3, 0, -3]], "nearest_image_Å": 17}, "run_times": ["r²SCAN relaxation in VASP, with core levels and a triplet's single point, 2 runs (216 to 217 atoms): 1,417 to 1,896 s each on 16 vCPUs (AMD EPYC).", "r²SCAN relaxation of the perfect cell in VASP, with core levels (216 atoms): 403 s on 16 vCPUs (AMD EPYC).", "r²SCAN single point in VASP, and its Bader charges in critic2, 3 runs (216 to 217 atoms): 897 to 993 s each on 16 vCPUs (AMD EPYC).", "r²SCAN single points without a core hole and with each, in VASP, from a semilocal warm-up, 5 runs (216 to 217 atoms): 1,184 to 1,623 s each on 16 vCPUs (AMD EPYC).", "HSE06 single point without a core hole, in VASP, from a semilocal warm-up, 6 runs (216 to 217 atoms): 1,335 to 4,753 s each on 16 vCPUs (AMD EPYC, Intel Xeon).", "HSE06 single point with a core hole, in VASP, from a semilocal warm-up, 5 runs (216 to 217 atoms): 1,976 to 2,778 s each on 16 vCPUs (AMD EPYC).", "PBEsol single points without a core hole and with each, in VASP, from a semilocal warm-up, 5 runs (216 to 217 atoms): 379 to 627 s each on 16 vCPUs (AMD EPYC).", "PBEsol single point without a core hole, in VASP, from a semilocal warm-up (216 atoms): 180 s on 16 vCPUs (AMD EPYC)."]}